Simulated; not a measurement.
{"formula": "PdSeO4", "space_group": "C2/c", "property": "Seebeck coefficient against doping and temperature", "of": {"carriers": "holes"}, "method": {"name": "Boltzmann equation at a constant relaxation time, on HSE06's bands with spin–orbit coupling, as our own script fitted them to its levels and r²SCAN's", "program": "The DFT code and BoltzTraP2 26.3.1"}, "notes": ["BoltzTraP2 interpolated the bands from 164 k-points that symmetry leaves distinct, and misses further points near the edges by about 2 meV.", "Each mass is that of one parabolic band with as many holes and the same conductivity or Seebeck coefficient.", "The values without an axis are for grains of all orientations side by side. In so low a symmetry the axes are the conductivity's principal ones, which are found anew at each doping and temperature.", "While one sign of carrier conducts, the coefficient depends on how the relaxation time changes with energy, and not on its length. The second set of values has scattering in proportion to the density of states, which in doped crystals missed measurements by more, nearly always falling short, and sometimes had the wrong sign.", "Doping only moves the Fermi level in the static crystal's bands, which is crude at 10²¹ per cm³. Phonon drag and polarons are left out, and whether the crystal can be so doped or so heated isn't calculated.", "The remaining notes are on the crystal's structure and ground state.", "In our tests on compounds of Rh, Ir, Pd, Pt or Au with oxygen or a halogen, the gap in r²SCAN was typically 30 to 50% narrower than HSE06's, which may itself be too wide."], "caution": "Some of these results are doubtful; see the notes after them.", "structure": {"cell": {"a": 7.961, "b": 5.883, "c": 7.925, "beta": 96.81}, "sites": [["Pd", "4c", 0.25, 0.25, 0], ["Se", "4e", 0, 0.0712, 0.25], ["O", "8f", 0.0186, 0.2311, 0.0799], ["O", "8f", 0.1766, 0.0809, 0.7827]], "relaxed_in": "r²SCAN", "starting_structure": "a calculated one from the Materials Project"}, "values": {"net_doping_per_cm3": [1e+18, 1e+19, 1e+20, 1e+21], "seebeck_coefficient_microvolt_per_K": {"300 K": [720, 522, 327, 152], "600 K": [795, 597, 399, 202], "900 K": [826, 628, 429, 230]}, "seebeck_coefficient_with_scattering_by_density_of_states_microvolt_per_K": {"300 K": [636, 438, 246, 85], "600 K": [739, 541, 344, 157], "900 K": [793, 595, 397, 204]}, "seebeck_coefficient_by_axis_microvolt_per_K": {"best conducting": {"300 K": [732, 534, 339, 160], "600 K": [799, 600, 402, 204], "900 K": [825, 626, 428, 228]}, "second": {"300 K": [719, 521, 326, 150], "600 K": [792, 594, 396, 199], "900 K": [824, 625, 427, 228]}, "third": {"300 K": [684, 486, 291, 124], "600 K": [788, 589, 392, 204], "900 K": [835, 637, 439, 244]}}, "conductivity_over_relaxation_time_1e18_per_ohm_m_s": {"300 K": [0.0057, 0.057, 0.56, 5.3], "600 K": [0.0043, 0.043, 0.43, 4.0], "900 K": [0.0032, 0.032, 0.32, 3.0]}, "conductivity_over_relaxation_time_by_axis_1e18_per_ohm_m_s": {"best conducting": {"300 K": [0.0086, 0.086, 0.86, 8.6], "600 K": [0.007, 0.07, 0.69, 6.5], "900 K": [0.0052, 0.052, 0.52, 4.9]}, "second": {"300 K": [0.0054, 0.054, 0.54, 5.0], "600 K": [0.004, 0.04, 0.4, 3.7], "900 K": [0.003, 0.03, 0.29, 2.7]}, "third": {"300 K": [0.003, 0.03, 0.29, 2.2], "600 K": [0.0019, 0.019, 0.19, 1.7], "900 K": [0.0014, 0.014, 0.14, 1.3]}}, "fermi_level_below_the_valence_band_top_eV": {"300 K": [-0.15, -0.09, -0.02, 0.05], "600 K": [-0.36, -0.24, -0.12, 0.01], "900 K": [-0.6, -0.42, -0.24, -0.05]}, "conductivity_mass_in_electron_masses": {"300 K": [5.0, 5.0, 5.0, 5.3], "600 K": [6.6, 6.6, 6.6, 7.1], "900 K": [8.8, 8.8, 8.8, 9.4]}, "seebeck_mass_in_electron_masses": {"300 K": [5.8, 5.8, 5.8, 6.2], "600 K": [5.2, 5.2, 5.2, 4.9], "900 K": [4.4, 4.4, 4.4, 4.1]}, "highest_power_factor_over_relaxation_time_1e10_W_per_m_K2_s": {"300 K": 12, "600 K": 16, "900 K": 16}, "doping_at_that_power_factor_per_cm3": {"300 K": 1e+21, "600 K": 1e+21, "900 K": 1e+21}, "seebeck_coefficient_at_that_power_factor_microvolt_per_K": {"300 K": 152, "600 K": 202, "900 K": 230}, "gap_of_these_bands_eV": 3.26}, "ground_state": {"method": "r²SCAN", "program": "dft", "energy_above_hull_meV_per_atom": 77, "magnetic_order": "none"}, "notes_on_the_results": {"notes": ["The bands are r²SCAN's, corrected by a fit to HSE06's own levels at 42 k-points. Near the edges the fit misses a point that is left out of it by about 4 meV, on average.", "The bands have a gap of 3.26 eV, against a gap of 1.62 eV in r²SCAN with spin–orbit coupling.", "Within 0.3 eV of their top, the valence bands have maxima at Γ (one valley), at the zone-boundary point k = (1, 0, 0) (one valley, 0.07 eV lower), at Γ (one valley, 0.23 eV lower) and at the zone-boundary point k = (0.5, 0.5, 0) (2 valleys, 0.24 eV lower). Here k is in the reciprocal axes of the conventional cell. Valleys with a barrier of under 15 meV between them count as one.", "The highest power factor is sought among the dopings of 10¹⁷ to 10²¹ per cm³ that give the coefficient the carriers' own sign, and leave the Fermi level within 0.5 eV of the gap. At 300, 600 and 900 K it is still rising at one of those limits.", "The remaining notes are on the crystal's structure and ground state.", "Learned potentials relaxed some other structures of this formula and put them higher, and DFT didn't calculate them, so one may still be lower."], "on_the_method": {"known_error": "In our only tests with gaps over 1 eV in r²SCAN, on three oxides and TiCoSb, whose gaps reach 2.2 eV, it fell short of all 14 measured coefficients, typically by a third."}}, "run_times": {"this_property": ["r²SCAN+SOC single point with band energies, 5 runs (12 atoms, 48 k-points): from 10 s (bands at 8 k-points) to 28 s (bands at 127 k-points) on 16 vCPUs (AMD EPYC), summing to 83 s.", "Gaussian-process model of a hybrid's correction to the bands, 3 runs: 1 s each on 4 vCPUs (AMD EPYC), summing to 3 s.", "HSE06+SOC single point with band energies, 2 runs (12 atoms, 30 k-points, light settings): 97 s (bands at 12 k-points) and 2.0 min (bands at 18 k-points) on 16 vCPUs (AMD EPYC).", "BoltzTraP2, band interpolation and Boltzmann transport (12 atoms, 10 bands, 164 irreducible k-points): 5 s on 4 vCPUs (AMD EPYC).", "BoltzTraP2, band interpolation and search for valleys (12 atoms, 10 bands, 164 irreducible k-points): 3 s on 4 vCPUs (AMD EPYC).", "Together these used 80 vCPU-minutes."]}}